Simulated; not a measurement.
{"formula": "Ba2MgZrS5", "space_group": "Cmc2_1", "property": "Raman spectrum", "method": {"name": "harmonic modes at Γ, from force constants by displacements in r²SCAN+rVV10, and Born charges and Raman tensors by perturbation theory in r²SCAN, with Placzek's formula for a powder's areas at 532 nm and 300 K, off resonance", "program": "The DFT code, with our own scripts for the modes, their symmetries and their areas", "known_error": "In our tests on 40 insulators, half of 110 measured Raman lines were met within 1.4%, and nine in ten within 7%; the line of largest area was the one that is measured strongest in 8 of 10 crystals (whose spectra we took from memory), and no efficiency was set against a measured one."}, "notes": ["Strongest means of largest area. Widths aren't calculated, and a narrow line may stand taller.", "Only a few kinds of bond are examined in naming a mode's motion, so it may also stretch others.", "Polar modes are given at their transverse frequencies, with only the Raman area that is scattered within about 15 cm⁻¹ of those. Their longitudinal and oblique waves scatter at other frequencies, and are left out of the lines, the total and the shares.", "Stability away from Γ wasn't calculated.", "The remaining notes are on the crystal's structure and ground state.", "The gap in r²SCAN+rVV10 is typically 20 to 30% too narrow, by our tests."], "caution": "Some of these results are doubtful; see the notes after them.", "structure": {"cell": {"a": 4.024, "b": 17.643, "c": 12.822}, "sites": [["Ba", "4a", 0, 0.1071, 0], ["Ba", "4a", 0, 0.1303, 0.378], ["Mg", "4a", 0, 0.4456, 0.2342], ["Zr", "4a", 0, 0.212, 0.6677], ["S", "4a", 0, 0.0644, 0.6317], ["S", "4a", 0, 0.283, 0.0366], ["S", "4a", 0, 0.3073, 0.3023], ["S", "4a", 0, 0.3515, 0.684], ["S", "4a", 0, 0.498, 0.9012]], "relaxed_in": "r²SCAN+rVV10", "starting_structure": "a calculated one from the Alexandria database"}, "values": {"lines_allowed_by_symmetry": 51, "strongest_line_cm-1": 328, "strongest_line_percent_of_area": 18, "strongest_line_efficiency_1e-9_per_cm_per_sr": 430, "total_efficiency_1e-9_per_cm_per_sr": 2300, "lines": [{"frequency_cm-1": 44, "symmetry": "A2", "area_percent_of_strongest": null, "kinetic_energy_and_motion": "Zr 88%"}, {"frequency_cm-1": 52, "symmetry": "B1", "area_percent_of_strongest": 6, "kinetic_energy_and_motion": "Zr 80%, Ba 17%; stretches Zr–S"}, {"frequency_cm-1": 52, "symmetry": "A1", "area_percent_of_strongest": 4, "kinetic_energy_and_motion": "Ba 62%, S 23%"}, {"frequency_cm-1": 57, "symmetry": "B2", "area_percent_of_strongest": 1, "kinetic_energy_and_motion": "Ba 89%"}, {"frequency_cm-1": 59, "symmetry": "A2", "area_percent_of_strongest": 25, "kinetic_energy_and_motion": "Ba 85%"}, {"frequency_cm-1": 64, "symmetry": "A1", "area_percent_of_strongest": 30, "kinetic_energy_and_motion": "Ba 52%, S 22%, Zr 22%"}, {"frequency_cm-1": 72, "symmetry": "A1", "area_percent_of_strongest": 28, "kinetic_energy_and_motion": "Ba 75%"}, {"frequency_cm-1": 79, "symmetry": "A2", "area_percent_of_strongest": 24, "kinetic_energy_and_motion": "Ba 91%"}, {"frequency_cm-1": 85, "symmetry": "B1", "area_percent_of_strongest": 2, "kinetic_energy_and_motion": "Ba 91%"}, {"frequency_cm-1": 87, "symmetry": "B2", "area_percent_of_strongest": 2, "kinetic_energy_and_motion": "Zr 40%, Ba 31%, S 27%"}, {"frequency_cm-1": 99, "symmetry": "B2", "area_percent_of_strongest": 2, "kinetic_energy_and_motion": "Ba 64%, S 21%"}, {"frequency_cm-1": 100, "symmetry": "A2", "area_percent_of_strongest": 17, "kinetic_energy_and_motion": "S 67%, Mg 23%; stretches Zr–S"}, {"frequency_cm-1": 100, "symmetry": "B1", "area_percent_of_strongest": 3, "kinetic_energy_and_motion": "S 53%, Ba 29%, Mg 16%"}, {"frequency_cm-1": 102, "symmetry": "B2", "area_percent_of_strongest": 6, "kinetic_energy_and_motion": "Ba 71%, S 22%"}, {"frequency_cm-1": 102, "symmetry": "A1", "area_percent_of_strongest": 6, "kinetic_energy_and_motion": "S 48%, Ba 26%, Mg 17%"}, {"frequency_cm-1": 115, "symmetry": "B2", "area_percent_of_strongest": 7, "kinetic_energy_and_motion": "Ba 35%, S 33%, Zr 24%"}, {"frequency_cm-1": 121, "symmetry": "A1", "area_percent_of_strongest": 4, "kinetic_energy_and_motion": "S 39%, Ba 31%, Zr 25%"}, {"frequency_cm-1": 129, "symmetry": "A1", "area_percent_of_strongest": 16, "kinetic_energy_and_motion": "Ba 74%, S 21%"}, {"frequency_cm-1": 131, "symmetry": "B2", "area_percent_of_strongest": 3, "kinetic_energy_and_motion": "Mg 38%, S 34%, Ba 18%"}, {"frequency_cm-1": 153, "symmetry": "B1", "area_percent_of_strongest": 2, "kinetic_energy_and_motion": "S 77%, Mg 22%"}, {"frequency_cm-1": 158, "symmetry": "A1", "area_percent_of_strongest": 41, "kinetic_energy_and_motion": "Mg 50%, S 35%"}, {"frequency_cm-1": 159, "symmetry": "A2", "area_percent_of_strongest": 29, "kinetic_energy_and_motion": "S 78%, Mg 21%"}, {"frequency_cm-1": 165, "symmetry": "B2", "area_percent_of_strongest": 3, "kinetic_energy_and_motion": "S 38%, Mg 30%, Ba 20%"}, {"frequency_cm-1": 181, "symmetry": "A2", "area_percent_of_strongest": 3, "kinetic_energy_and_motion": "S 96%"}, {"frequency_cm-1": 181, "symmetry": "B1", "area_percent_of_strongest": 2, "kinetic_energy_and_motion": "S 97%"}, {"frequency_cm-1": 187, "symmetry": "A1", "area_percent_of_strongest": 9, "kinetic_energy_and_motion": "S 86%"}, {"frequency_cm-1": 194, "symmetry": "B2", "area_percent_of_strongest": 1, "kinetic_energy_and_motion": "S 88%"}, {"frequency_cm-1": 204, "symmetry": "A2", "area_percent_of_strongest": "<1", "kinetic_energy_and_motion": "S 92%"}, {"frequency_cm-1": 206, "symmetry": "B1", "area_percent_of_strongest": 6, "kinetic_energy_and_motion": "S 89%"}, {"frequency_cm-1": 208, "symmetry": "A1", "area_percent_of_strongest": 2, "kinetic_energy_and_motion": "S 80%"}, {"frequency_cm-1": 213, "symmetry": "B2", "area_percent_of_strongest": 29, "kinetic_energy_and_motion": "S 85%"}, {"frequency_cm-1": 216, "symmetry": "A2", "area_percent_of_strongest": 2, "kinetic_energy_and_motion": "S 97%; stretches Zr–S"}, {"frequency_cm-1": 218, "symmetry": "B1", "area_percent_of_strongest": 15, "kinetic_energy_and_motion": "S 99%; stretches Zr–S"}, {"frequency_cm-1": 222, "symmetry": "A1", "area_percent_of_strongest": 13, "kinetic_energy_and_motion": "S 60%, Zr 40%; stretches Zr–S"}, {"frequency_cm-1": 228, "symmetry": "B2", "area_percent_of_strongest": 4, "kinetic_energy_and_motion": "S 60%, Zr 27%; stretches Zr–S"}, {"frequency_cm-1": 233, "symmetry": "B2", "area_percent_of_strongest": 2, "kinetic_energy_and_motion": "S 92%"}, {"frequency_cm-1": 237, "symmetry": "A1", "area_percent_of_strongest": 13, "kinetic_energy_and_motion": "S 89%"}, {"frequency_cm-1": 242, "symmetry": "B2", "area_percent_of_strongest": 5, "kinetic_energy_and_motion": "S 94%"}, {"frequency_cm-1": 250, "symmetry": "A1", "area_percent_of_strongest": 11, "kinetic_energy_and_motion": "S 88%"}, {"frequency_cm-1": 263, "symmetry": "A1", "area_percent_of_strongest": 7, "kinetic_energy_and_motion": "S 75%"}, {"frequency_cm-1": 265, "symmetry": "B2", "area_percent_of_strongest": 15, "kinetic_energy_and_motion": "S 95%"}, {"frequency_cm-1": 279, "symmetry": "A1", "area_percent_of_strongest": 9, "kinetic_energy_and_motion": "S 89%"}, {"frequency_cm-1": 287, "symmetry": "A1", "area_percent_of_strongest": 5, "kinetic_energy_and_motion": "S 86%; stretches Zr–S"}, {"frequency_cm-1": 293, "symmetry": "B2", "area_percent_of_strongest": 1, "kinetic_energy_and_motion": "S 73%, Zr 18%; stretches Zr–S"}, {"frequency_cm-1": 296, "symmetry": "B2", "area_percent_of_strongest": "<1", "kinetic_energy_and_motion": "S 82%; stretches Zr–S"}, {"frequency_cm-1": 328, "symmetry": "A1", "area_percent_of_strongest": 100, "kinetic_energy_and_motion": "S 89%; stretches Zr–S"}, {"frequency_cm-1": 330, "symmetry": "B2", "area_percent_of_strongest": 17, "kinetic_energy_and_motion": "S 87%; stretches Zr–S"}, {"frequency_cm-1": 381, "symmetry": "A2", "area_percent_of_strongest": "<1", "kinetic_energy_and_motion": "Mg 54%, S 46%; stretches Mg–S"}, {"frequency_cm-1": 382, "symmetry": "B1", "area_percent_of_strongest": 1, "kinetic_energy_and_motion": "Mg 54%, S 46%; stretches Mg–S"}, {"frequency_cm-1": 402, "symmetry": "A1", "area_percent_of_strongest": 8, "kinetic_energy_and_motion": "Mg 70%, S 29%; stretches Mg–S"}, {"frequency_cm-1": 425, "symmetry": "B2", "area_percent_of_strongest": 6, "kinetic_energy_and_motion": "Mg 65%, S 33%; stretches Mg–S"}], "optical_modes_by_where_symmetry_allows_them": {"Raman": "9A2", "Raman and infrared": "17A1 + 8B1 + 17B2"}, "mean_electronic_permittivity": 5.62}, "ground_state": {"method": "r²SCAN+rVV10", "program": "dft", "energy_above_hull_meV_per_atom": 39, "magnetic_order": "none"}, "notes_on_the_results": {"notes": ["Its lines under 50 cm⁻¹ aren't counted among the strongest, in the shares or in the efficiencies. They lie close to the laser's own line, and their areas go nearly as the inverse square of an unsure frequency. As calculated, and in percent of the strongest line above 50 cm⁻¹, the area is 119 at 44 cm⁻¹.", "In the vibration at 328 cm⁻¹, with the largest move of an atom taken as 0.1 Å, the first-order changes of length include −0.01 to +0.02 Å for Mg–S (2.36 to 2.59 Å long), −0.12 to −0.01 Å for Zr–S (2.47 to 2.67 Å long, and changing most at 2.47) and −0.01 to +0.04 Å for Ba–S (3.04 to 3.57 Å long, and changing most at 3.47).", "For the three strongest lines above 50 cm⁻¹, the sites with at least 15% of the kinetic energy are: S4 (62%) in the A1 line at 328 cm⁻¹; Mg (50%) in the A1 line at 158 cm⁻¹; Ba2 (35%), Zr (22%) and Ba1 (16%) in the A1 line at 64 cm⁻¹. An element's sites are numbered in the structure's order.", "With a least direct gap of only 1.47 eV in r²SCAN+rVV10, the Raman strengths are rough, and in our test a gap of 1.2 eV gave ZnO the wrong strongest line. They grow fast as a gap narrows, so any error in the gap shows in them, and a laser of 2.33 eV that is near the real gap, or above it, gives other strengths, by resonance."]}, "run_times": {"this_property": ["r²SCAN+rVV10 finite-difference Γ-point phonons with their ground state (18 atoms, 81 k-points): 6.3 min on 16 vCPUs (Intel Xeon).", "r²SCAN DFPT permittivity and Born charges with their ground state (18 atoms, 81 k-points, further k-points of its own for the field's response): 51 s on 16 vCPUs (AMD EPYC).", "r²SCAN DFPT Raman tensors and χ⁽²⁾ with their ground state (18 atoms, 24 k-points, 162-point k-mesh for the density and further k-points of its own for the field's response): 5.7 min on 16 vCPUs (Intel Xeon).", "Together these used 3.4 vCPU-hours."]}}